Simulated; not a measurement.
{"formula": "ZnBeS2", "space_group": "Pmn2_1", "property": "electric field gradients and quadrupole couplings", "method": {"name": "r²SCAN", "program": "dft", "known_error": "In our tests on 74 crystals, 83 quadrupole couplings of various elements lay typically 10% from the measured ones, and within 25% four times in five, though small ones can be far off."}, "notes": ["The gradients are for atoms at rest. Vzz is the tensor's principal value of largest size. A coupling is the size of eQVzz/h, for the isotope's tabulated quadrupole moment Q (Stone, IAEA, INDC(NDS)-0833, 2021). A site's number counts its element's sites in the structure's order.", "The remaining notes are on the crystal's structure and ground state.", "The gap in r²SCAN is typically 20 to 30% too narrow, by our tests."], "caution": "Some of these results are doubtful; see the notes after them.", "structure": {"cell": {"a": 3.614, "b": 7.277, "c": 5.126}, "sites": [["Zn", "2a", 0, 0.1368, 0], ["Be", "2a", 0, 0.6152, 0.0033], ["S", "2a", 0, 0.393, 0.2715], ["S", "2a", 0, 0.859, 0.2216]], "relaxed_in": "r²SCAN", "starting_structure": "a calculated one from the Alexandria database"}, "values": {"sites": {"Zn": {"Vzz_1e21_V_per_m2": -0.56, "asymmetry": 0.18, "Vzz_axis": "at 56° to its shortest bond (to S)", "isotope": "67Zn", "quadrupole_coupling_size_MHz": 1.65, "highest_NQR_line_MHz": 0.493}, "Be": {"Vzz_1e21_V_per_m2": -0.06, "asymmetry": 0.26, "isotope": "9Be", "quadrupole_coupling_size_MHz": 0.077, "highest_NQR_line_MHz": 0.039}, "S1": {"Vzz_1e21_V_per_m2": -1.18, "asymmetry": 0.49, "isotope": "33S", "quadrupole_coupling_size_MHz": 1.99, "highest_NQR_line_MHz": 1.03}, "S2": {"Vzz_1e21_V_per_m2": 1.35, "asymmetry": 0.9, "isotope": "33S", "quadrupole_coupling_size_MHz": 2.26, "highest_NQR_line_MHz": 1.27}}}, "ground_state": {"method": "r²SCAN", "program": "dft", "energy_above_hull_meV_per_atom": 25, "magnetic_order": "none"}, "notes_on_the_results": {"notes": ["Where the asymmetry is near 1, Vzz's sign and axis say little."]}, "run_times": {"this_property": ["r²SCAN single point with electric field gradients (8 atoms, 280 k-points): 10 s on 4 vCPUs (AMD EPYC)."]}}